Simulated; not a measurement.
{"formula": "Ir3Sn7", "space_group": "Im-3m", "property": "core-level shift in X-ray photoemission", "of": {"line": "Sn 3d", "reference": "white tin, in space group 141"}, "method": {"name": "r²SCAN without spin–orbit coupling, with a core electron lifted to the Fermi level on one atom in a supercell of 40 atoms, and the valence electrons relaxed (ΔSCF). Our own script subtracts the reference crystal's result", "program": "VASP 6.6.1", "known_error": "In our tests on 43 lines of metals it missed the measured shifts by 0.3 eV on average, and Pd's and Pt's in intermetallics were about 0.6 too high."}, "notes": ["The sites of Sn are numbered as the structure lists them, and a value without a site is the mean over its atoms.", "A positive shift is a higher binding energy than the reference's. The initial-state part is from the level's depth in the ground state, and the screening part is positive where the hole is screened less well than in the reference. Satellites, vibrations and surfaces are left out.", "The level's depth is from the crystal's own cell, and the screening part from two runs of the supercell with the same settings, with the hole and without. There the hole's atom is a species of its own, and the others may have softer PAW files.", "The reference was calculated at its measured structure.", "The remaining notes are on the crystal's structure and ground state.", "r²SCAN puts grey tin, the reference for Sn, about 0.1 eV per atom too far below white tin, the metal (against the real difference in Mehl et al., arXiv:2010.07168). So a metal's formation energy can be about 0.1 eV too high for each Sn atom, as our fit to measured intermetallics also finds, with a wide scatter. That changes its energy above the hull only where elemental Sn is a competing phase."], "values": {"binding_energy_from_the_fermi_level_eV": 485.41, "binding_energy_shift_eV": 0.51, "initial_state_part_eV": 0.26, "screening_part_eV": 0.25, "binding_energy_from_the_fermi_level_by_site_eV": {"Sn1": 485.33, "Sn2": 485.47}, "binding_energy_shift_by_site_eV": {"Sn1": 0.43, "Sn2": 0.57}, "initial_state_part_by_site_eV": {"Sn1": 0.34, "Sn2": 0.2}, "screening_part_by_site_eV": {"Sn1": 0.09, "Sn2": 0.38}, "counted_from": "the Fermi level", "reference_counted_from": "the Fermi level"}, "structure": {"cell": {"a": 9.429}, "sites": [["Ir", "12e", 0.3421, 0, 0], ["Sn", "12d", 0.25, 0, 0.5], ["Sn", "16f", 0.1648, 0.1648, 0.1648]], "relaxed_in": "r²SCAN", "starting_structure": "a measured one from the Crystallography Open Database"}, "ground_state": {"method": "r²SCAN", "program": "our DFT code", "energy_above_hull_meV_per_atom": 23, "magnetic_order": "none"}, "notes_on_the_results": {"notes": ["The remaining notes are on the crystal's structure and ground state.", "Spin–orbit coupling takes the ground state's density of states at the Fermi level from 0.09 to 0.18 per eV per atom."]}, "run_times": {"this_property": ["VASP, r²SCAN ground state with its core levels, 2 runs: 51 s (2 atoms, 4,320 k-points) and 7.2 min (20 atoms, 6×6×6 k-mesh) on 16 vCPUs (AMD EPYC).", "VASP, r²SCAN ΔSCF core-level binding energy from a ground state and a core-hole run, 3 runs: from 2.8 min (32 atoms, 3×3×3 k-mesh) to 5.2 min (40 atoms, 32 k-points) on 16 vCPUs, summing to 11 min.", "Together these used 5.1 vCPU-hours.", "Its runs, timed or not, include those on its reference."]}}